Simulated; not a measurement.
{"formula": "Fe14RhIr", "space_group": "P4/mmm", "property": "Mössbauer parameters", "of": {"nucleus": "193Ir"}, "method": {"name": "r²SCAN", "program": "dft", "known_error": "These runs use the DFT code's usual PAW data, as the ground state did."}, "notes": ["The hyperfine field rests on the calculated magnetic order, leaves out its orbital and dipolar parts, which can be as large, and isn't given as a value. It has hardly been tested at this nucleus, and may be several times off.", "Spin–orbit coupling is left out, which can move the gradients at and beside Ir. In our tests it moved some heavy elements' by next to nothing, and Bi's in Bi₂Se₃ by over half.", "The gradients are those of the magnetic state, whose order, uneven filling of the orbitals or slight distortion can give a site a gradient or an asymmetry that the structure's symmetry forbids.", "The remaining notes are on the crystal's structure and ground state.", "r²SCAN puts the magnetic metals Cr, Fe and Co too low in energy beside many of their compounds, so one that has been made can seem unstable, most of all where that element is among its competing phases.", "The magnetic orders were compared without spin–orbit coupling, which is strong on Rh and Ir, and can change which is lowest.", "r²SCAN can give a metal moments that are too large, or that the real one lacks, and can choose the wrong order."], "values": {"sites": {"Ir": {"isomer_shift_mm_per_s": 0.91, "quadrupole_splitting_mm_per_s": 0.16, "Vzz_1e21_V_per_m2": 1.05, "asymmetry": 0, "Vzz_axis": "along c", "contact_hyperfine_field_T": null}}}, "structure": {"cell": {"a": 5.793, "c": 5.807}, "sites": [["Fe", "1a", 0, 0, 0], ["Fe", "1c", 0.5, 0.5, 0], ["Fe", "2e", 0, 0.5, 0.5], ["Fe", "2f", 0, 0.5, 0], ["Fe", "8r", 0.2495, 0.2495, 0.2445], ["Rh", "1b", 0, 0, 0.5], ["Ir", "1d", 0.5, 0.5, 0.5]], "relaxed_in": "r²SCAN", "starting_structure": "a calculated one from the Alexandria database"}, "ground_state": {"method": "r²SCAN", "program": "dft", "energy_above_hull_meV_per_atom": 5, "magnetic_order": "ferromagnetic"}, "notes_on_the_results": {"notes": ["The parameters are for atoms at rest. Velocities are for the γ ray of 73 keV. The splitting has the sign of eQVzz, for the ground level's tabulated quadrupole moment Q of +751 mb (Stone, IAEA, INDC(NDS)-0833, 2021).", "At Ir the calculation gives a contact hyperfine field of −192.9 T, counted as positive along the crystal's net spin moment.", "By Löwdin's projections in the DFT code, Ir's d orbitals hold 8.14 electrons, and dxy + dx²−y² − (dxz + dyz)/2 − dz² is 0.00, with z along the axis of Vzz. These counts move charge from anions to cations, so they compare only between sites with like neighbours, and to about 0.03 electron. A positive imbalance makes Vzz more positive, but uneven p orbitals, which aren't counted, often outweigh it.", "The isomer shift is against Ir metal, from the density at the nucleus by a straight line that is fitted to the measured shifts of 7 sites. So few sites make the known error itself unsure, and five of them are complex ions, which we calculated in salts of our own choice."]}, "run_times": {"this_property": ["r²SCAN single point with electric field gradients (16 atoms, 972 k-points, spin-polarised): 83 s on 16 vCPUs (Intel Xeon).", "r²SCAN single point with electric field gradients on a coarser k-mesh as a check (16 atoms, 432 k-points, spin-polarised): 4.0 min on 4 vCPUs (Intel Xeon).", "r²SCAN single point (16 atoms, 1,024 k-points, spin-polarised): 2.2 min on 16 vCPUs (AMD EPYC).", "Together these used 73 vCPU-minutes."]}}